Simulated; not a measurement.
{"formula": "Ba2Mn(HPO4)2(H2PO4)2", "space_group": "P2_1/c", "property": "relaxed structure and formation energy", "method": {"name": "r²SCAN+U (U = 1.7 eV on Mn)", "program": "dft", "known_error": "On oxides and halides with a U in our tests, it missed measured formation enthalpies by 0.03 eV per atom and volumes by 1% on average. Its competing phases and elements may have used any of our builds. Put on one zero, their energies agreed within 0.13 meV per atom in nine of ten, but about one magnetic run in fifty ended in another state."}, "notes": ["The hull is built from a list of measured and predicted phases of these elements, in the same method. Most of those were relaxed by a learned potential and then loosely by DFT, which in a few left the potential's cell as it was.", "The energies of the metals with a U, and of O₂, F₂ and Cl₂, each have a shift that is fitted to measured formation enthalpies.", "The formation energy leaves out zero-point energy, which matters with so much hydrogen.", "A label such as H1 counts that element's sites, in the structure's order.", "The formation energy is relative to bcc Ba, Mn's fitted energy, H₂ molecules, black P (measured enthalpies usually start from red P or else from white P, which lies higher) and O₂'s fitted energy.", "Our list of phases has no other structure of this formula, so none was compared.", "In our tests on oxides of divalent Mn or Ni, the gap in r²SCAN with a U was mostly too narrow, by up to 1.8 eV.", "r²SCAN+U can choose the wrong magnetic order, or give one to a crystal that really has none."], "caution": "Some of these results are doubtful; see the notes after them.", "values": {"formation_energy_eV_per_atom": -2.303, "energy_above_hull_meV_per_atom": 0, "band_gap_eV": 4.82, "gap_is_direct": true, "least_direct_gap_eV": 4.82, "density_g_per_cm3": 3.61, "volume_Å3_per_atom": 11.35, "magnetic_order": "ferromagnetic", "kind_of_order_is_decided_in_this_method": false, "net_moment_μB_per_formula_unit": 5.0, "dimensions_of_bonding": 3, "is_polar": false, "nearest_neighbours_Å": {"H–O": 1.0, "P–O": 1.51, "Mn–O": 2.15, "Ba–O": 2.67}, "neighbours": {"Ba": "9 O at 2.67 to 3.09 Å [3 more O at 3.47 to 3.50 Å]", "Mn": "6 O (2 at 2.15 and 4 at 2.24 Å) [MnO₆ octahedron, angles 87 to 93°]", "H1, H2 and H3": "1 O at 1.00 to 1.02 Å, facing 1 O at 1.51 to 1.59 Å (O–H···O 165 to 179°)", "P1 and P2": "4 O at 1.51 to 1.59 Å", "O1, O3 and O5": "1 P at 1.51 to 1.54 Å, 1 Mn at 2.15 to 2.24 Å (P–O–Mn 130 to 150°) and 1 Ba at 2.84 to 3.09 Å", "O2": "1 P at 1.51 Å and 1 Ba at 2.67 Å", "O4, O7 and O8": "1 H at 1.00 to 1.02 Å, 1 P at 1.58 to 1.59 Å and 1 Ba at 2.74 to 2.92 Å", "O6": "1 H at 1.51 Å (bonded to another atom), 1 P at 1.53 Å and 2 Ba at 2.83 and 2.90 Å"}, "lowest_mixture_of_other_formulas": [{"formula": "Ba(H2PO4)2", "space_group": "Pccn", "share_of_atoms": 0.345, "formation_energy_eV_per_atom": -2.169, "structure_is_from": "the Materials Project"}, {"formula": "BaMnP2O7", "space_group": "P-1", "share_of_atoms": 0.253, "formation_energy_eV_per_atom": -2.8, "structure_is_from": "the Materials Project"}, {"formula": "Mn(H2PO4)2·2H2O", "space_group": "P2_1/c", "share_of_atoms": 0.241, "formation_energy_eV_per_atom": -1.692, "structure_is_from": "the Materials Project"}, {"formula": "BaHPO4", "space_group": "Pnma", "share_of_atoms": 0.161, "formation_energy_eV_per_atom": -2.691, "structure_is_from": "the Materials Project"}], "energy_above_that_mixture_meV_per_atom": -6}, "measured": ["Measured at 173 K: a = 5.417 Å, b = 10.105 Å, c = 12.183 Å and β = 100.20° (Sun et al., Acta Crystallographica E, 2012; COD 2234914). The relaxed volume is 0.3% larger. In the measured cell, the relaxed fractional coordinates put every atom but H within 0.03 Å of its measured place, and every H within 0.25 Å. A measured place of H is often rough, above all where it was found with X-rays, which hardly see H and put it too near the atom that it is bonded to.", "Measured: volume 11.32 Å³/atom (173 K, diffraction)."], "structure": {"cell": {"a": 5.417, "b": 10.125, "c": 12.181, "beta": 99.88}, "sites": [["Ba", "4e", 0.133, 0.1498, 0.3226], ["Mn", "2a", 0, 0, 0], ["H", "4e", 0.2997, 0.5385, 0.0702], ["H", "4e", 0.3828, 0.6778, 0.7547], ["H", "4e", 0.4244, 0.1791, 0.0584], ["P", "4e", 0.2389, 0.7, 0.9477], ["P", "4e", 0.4194, 0.0116, 0.8069], ["O", "4e", 0.0784, 0.7168, 0.5106], ["O", "4e", 0.1603, 0.6953, 0.8225], ["O", "4e", 0.1824, 0.0106, 0.8573], ["O", "4e", 0.2386, 0.5514, 0.9872], ["O", "4e", 0.3504, 0.0501, 0.1195], ["O", "4e", 0.3801, 0.5584, 0.1937], ["O", "4e", 0.4746, 0.1627, 0.7868], ["O", "4e", 0.4745, 0.2382, 0.5212]], "relaxed_in": "r²SCAN+U (U = 1.7 eV on Mn)", "before_relaxation": {"source": "a measured one from the Crystallography Open Database", "space_group": "P2_1/c", "cell": {"a": 5.417, "b": 10.105, "c": 12.183, "beta": 100.2}, "sites": [["Ba", "4e", 0.1346, 0.1495, 0.323], ["Mn", "2a", 0, 0, 0], ["H", "4e", 0.289, 0.521, 0.061], ["H", "4e", 0.407, 0.668, 0.742], ["H", "4e", 0.435, 0.197, 0.05], ["P", "4e", 0.2369, 0.6993, 0.9476], ["P", "4e", 0.4193, 0.0127, 0.8071], ["O", "4e", 0.0759, 0.7178, 0.5102], ["O", "4e", 0.158, 0.6957, 0.8222], ["O", "4e", 0.1833, 0.0118, 0.8582], ["O", "4e", 0.2384, 0.5506, 0.987], ["O", "4e", 0.3498, 0.0497, 0.1203], ["O", "4e", 0.3762, 0.5571, 0.1943], ["O", "4e", 0.4749, 0.164, 0.7869], ["O", "4e", 0.4778, 0.2376, 0.5203]]}}, "notes_on_the_results": {"notes": ["DFT reaches this structure both by itself and after a learned potential has taken the relaxation's first steps. No distortion of lower symmetry was looked for, except any that an order of spins or orbitals brings, so the crystal may be unstable against one.", "Another state ties with parallel spins, which are shown by convention.", "The lowest orders that were compared lie within 1 meV per magnetic atom of each other, so in this method the crystal would order only below about 10 K, if at all, unless other pairs of spins couple more strongly.", "Through its 9 O, Ba shares edges with 1 Mn and 2 P, and corners with 2 Ba, 1 Mn and 5 P. Through its 6 O, Mn shares edges with 2 Ba, and corners with 2 Ba and 6 P. Through its 4 O, P1 shares corners with 4 Ba and 1 Mn. Through its 4 O, P2 shares edges with 2 Ba, and corners with 1 Ba and 2 Mn.", "The relaxed crystal is itself among the listed phases, one from the Materials Project, and the Materials Project or the COD lists a sample in its space group.", "The magnetic order is undecided, since the lowest states are too close to rank with confidence.", "The gap depends on the order: in r²SCAN+U and on the same k-points, another state, with opposed spins and no net moment, has a gap that is 0.12 eV wider.", "Occupations of the d shells' natural orbitals, out of 1 for each spin, with U = 1.7 eV on Mn: Mn, majority 1.00 × 3, 0.99 × 2 and minority 0.08, 0.07, 0.02 × 3.", "The band gap is direct, at Γ. Both edges of the gap belong to the majority spin."]}, "run_times": {"relaxation_and_ground_state": ["The learned potential PET-OMat, first guess at the structure, which DFT may not use (58 atoms): 20 s on 4 vCPUs (AMD EPYC).", "r²SCAN+U single point, 14 runs (spin-polarised): from 11 s (58 atoms, 16 k-points, light settings) to 93 s (116 atoms, 36 k-points) on 16 vCPUs (AMD EPYC), summing to 7.3 min.", "r²SCAN+U relaxation, 2 runs (58 atoms, spin-polarised): 33 s (12 k-points, 9 steps) and 36 s (16 k-points, 8 steps) on 16 vCPUs (AMD EPYC).", "r²SCAN+U single point with band energies, 2 runs (58 atoms, 72 k-points, spin-polarised): 44 s (bands at 5 k-points) and 1.7 min (bands at 68 k-points) on 16 vCPUs (AMD EPYC).", "Together these used 2.9 vCPU-hours."]}}